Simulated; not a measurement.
{"formula": "Mn2Ir6B", "space_group": "Fm-3m", "property": "Bader charges", "method": {"name": "r²SCAN, with Bader's analysis of the density", "program": "our DFT code", "known_error": "In our tests on over 100 crystals, our DFT code's and VASP's mean charges of an element differed by 0.01 e in the median, and by about 0.3 e at most, in perchlorates, where our DFT code's match a calculation with all the electrons."}, "notes": ["A Bader charge is not an oxidation state: in a salt it's usually smaller, and in an alloy it also counts how the atoms share the space.", "Our own script averages the atoms' charges, and gives any maximum of the density on a bond between two like atoms of a non-metal or metalloid to those atoms.", "Electrons between the atoms, as in an electride, count as an atom's unless the density has a maximum there.", "The values leave out spin–orbit coupling.", "The remaining notes are on the crystal's structure and ground state.", "r²SCAN can give a metal moments that are too large, or that the real one lacks, and can choose the wrong order."], "structure": {"cell": {"a": 7.885}, "sites": [["Mn", "8c", 0.25, 0.25, 0.25], ["Ir", "24e", 0.2603, 0, 0], ["B", "4a", 0, 0, 0]], "relaxed_in": "r²SCAN", "starting_structure": "a calculated one from the Alexandria database"}, "values": {"mean_charges_e": {"Mn": 1.07, "Ir": -0.41, "B": 0.3}, "mean_basin_volumes_Å3": {"Mn": 9.7, "Ir": 16.4, "B": 4.8}}, "ground_state": {"method": "r²SCAN", "program": "our DFT code", "energy_above_hull_meV_per_atom": 35, "magnetic_order": "antiferromagnetic"}, "run_times": {"this_property": ["Our DFT code, r²SCAN single point with Bader charges (18 atoms, 392 k-points, spin-polarised): 76 s on 16 vCPUs (Intel Xeon)."]}}